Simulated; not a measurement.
{"formula": "Cm6ZrO12", "space_group": "R-3", "property": "electric field gradients and quadrupole couplings", "method": {"name": "r²SCAN", "program": "dft", "known_error": "In our tests on 74 crystals, none a known magnet or with a U, 83 quadrupole couplings lay typically 10% from the measured ones, but small ones can be far off, and in four salts with nearly degenerate d orbitals Fe's Mössbauer splittings were mostly 1.6 to 3 times too large."}, "notes": ["The gradients are for atoms at rest. Vzz is the tensor's principal value of largest size. A coupling is the size of eQVzz/h, for the isotope's tabulated quadrupole moment Q (Stone, IAEA, INDC(NDS)-0833, 2021). A site's number counts its element's sites in the structure's order.", "Spin–orbit coupling is left out, which can move the gradients at and beside Cm. In our tests it moved some heavy elements' by next to nothing, and Bi's in Bi₂Se₃ by over half.", "The gradients are those of the magnetic state, whose order, uneven filling of the orbitals or slight distortion can give a site a gradient or an asymmetry that the structure's symmetry forbids. Where it makes a site's atoms differ, the largest is given. An NQR line leaves out the hyperfine field of that order, which would split it.", "The remaining notes are on the crystal's structure and ground state.", "Nearly all the compounds of Cm from which the hull is built are copies of like elements' compounds, so a missing competing phase is likelier than usual.", "A partly filled 5f shell has several states in r²SCAN, and a calculation can end in one that is up to 0.1 eV per atom above the lowest, with another gap and another ranking of the magnetic orders.", "The ground state's moments on curium are the spins alone, without the orbital moments that spin–orbit coupling brings. The real moments on curium, and their order, may be quite different, or they may vanish.", "r²SCAN can choose the wrong magnetic order in a metal."], "caution": "Some of these results are doubtful; see the notes after them.", "structure": {"cell": {"a": 10.056, "c": 9.571}, "sites": [["Cm", "18f", 0.0495, 0.2595, 0.6543], ["Zr", "3a", 0, 0, 0], ["O", "18f", 0.0355, 0.2224, 0.3996], ["O", "18f", 0.0392, 0.2001, 0.8918]], "relaxed_in": "r²SCAN", "starting_structure": "a guess, made by putting other elements into another crystal's structure, with its cell estimated from like compounds, by learned potentials and a fit to DFT's volumes"}, "values": {"sites": {"Cm": {"Vzz_1e21_V_per_m2": null}, "Zr": {"Vzz_1e21_V_per_m2": 12.0, "asymmetry": 0.0, "isotope": "91Zr", "quadrupole_coupling_size_MHz": 51.2, "highest_NQR_line_MHz": 15.4}, "O1": {"Vzz_1e21_V_per_m2": 1.3, "asymmetry": 0.8, "Vzz_axis": "at 36° to its shortest bond (to Cm)", "isotope": "17O", "quadrupole_coupling_size_MHz": 0.806, "highest_NQR_line_MHz": 0.22}, "O2": {"Vzz_1e21_V_per_m2": 1.66, "asymmetry": 0.95, "Vzz_axis": "at 71° to its shortest bond (to Zr)", "isotope": "17O", "quadrupole_coupling_size_MHz": 1.03, "highest_NQR_line_MHz": 0.274}}}, "ground_state": {"method": "r²SCAN", "program": "dft", "energy_above_hull_meV_per_atom": 0, "magnetic_order": "ferromagnetic"}, "notes_on_the_results": {"notes": ["In 10²¹ V/m², Vzz comes out as −25.2 (asymmetry 0.75) at Cm. That isn't given as a value, since the f shell may be partly filled, and this calculation can't be relied on for which of its orbitals are filled.", "By Löwdin's projections, O1's p orbital along the axis of Vzz holds 1.58 electrons, and the two across it 1.64 each on average; O2's p orbital along the axis of Vzz holds 1.64 electrons, and the two across it 1.66 each on average. These counts move charge from anions to cations, so they compare only between sites with like neighbours, and to about 0.03 electron. In our tests an imbalance of under 0.2 electron followed the gradient poorly.", "At Zr, a coarser mesh of k-points may change the gradient by up to a quarter, or by 0.04 × 10²¹ V/m² where it is small.", "Where the asymmetry is near 1, Vzz's sign and axis say little.", "The remaining notes are on the crystal's structure and ground state.", "r²SCAN puts the filled 5f levels of curium too high and the empty ones too low, which can close a gap, and then makes its magnetic order unreliable. Such salts are usually insulators, so the real crystal may well have a gap.", "Spin–orbit coupling takes the ground state's density of states at the Fermi level from 0.35 to 0.47 per eV per atom."]}, "run_times": {"this_property": ["r²SCAN single point with electric field gradients, 2 runs (19 atoms, spin-polarised): 41 s (325 k-points) and 72 s (800 k-points) on 16 vCPUs (AMD EPYC).", "r²SCAN single point (19 atoms, 8×8×8 k-mesh, spin-polarised): 81 s on 16 vCPUs (AMD EPYC).", "Together these used 52 vCPU-minutes."]}}